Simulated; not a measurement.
{"formula": "Mg8ZnIn2", "space_group": "Immm", "property": "optical response and colour of a metal", "method": {"name": "r²SCAN", "program": "dft", "known_error": "In our tests on 21 metals, its reflectance near 633 nm missed the measured one by 4 percentage points in the median, but by 19 to 28 in copper, TiN and AuAl₂, and in an earlier test by 38 in VN."}, "notes": ["The spectrum is that of independent particles, without local fields or spin–orbit coupling. The free electrons' damping isn't calculated, but taken as 0.1 eV. The transitions between bands are smeared by 0.1 eV, and their lifetimes, which would smooth peaks and dips, are left out.", "A reflectance is a flat surface's at normal incidence, and the colour is that of its mirror reflection in daylight. They and ε are means over polarisations. The film is free-standing and has that mean ε, and the sunlight is AM1.5G. The sphere is far smaller than the wavelength, and a value for a range is a mean over photon energy.", "The lowest plasmon is taken as the first energy at which ε₁ rises through zero with an ε₂ under 2, or under 5 if that zero is sharp. The strongest peak of energy loss can lie far higher. Over 8 eV ε₁ often grazes zero, so the plasmon can be many eV wide, and another zero could have counted. Its energy hasn't been tested against measurement."], "values": {"unscreened_plasma_energy_of_free_electrons_eV": 5.5, "least_unscreened_plasma_energy_over_polarisations_eV": 5.29, "polarisation_of_plasmon_and_onset": "none, as they are those of the mean ε", "lowest_plasmon_eV": 11.29, "interband_onset_eV": null, "reflectance_percent": {"450 nm": 83, "550 nm": 81, "633 nm": 79, "650 nm": 79}, "permittivity_at_633_nm": {"ε1": -31, "ε2": 34}, "interband_ε2": {"0.5 eV": 63, "0.75 eV": 43, "1 eV": 33, "1.25 eV": 67, "1.5 eV": 62, "2 eV": 32, "3 eV": 7.1, "5 eV": 1.1}, "plasmonic_quality_−ε1/ε2_at_633_nm": 0.92, "colour_CIELAB": {"L*": 92, "a*": -1, "b*": -2, "C*": 2}, "sunlight_absorbed_by_an_opaque_piece_percent": 23, "daylight_through_a_10_nm_film_percent": 12, "width_of_hyperbolic_range_eV": 0.0, "absorption_of_a_small_sphere_in_water_um2_per_um3": {"400 to 700 nm": 6.2, "700 to 1350 nm": 2.4}, "mean_interband_ε2_from_800_to_2500_nm": 51}, "structure": {"cell": {"a": 4.951, "b": 6.617, "c": 14.682}, "sites": [["Mg", "4g", 0, 0.2454, 0], ["Mg", "4i", 0, 0, 0.1812], ["Mg", "8l", 0, 0.2411, 0.3608], ["Zn", "2b", 0, 0.5, 0.5], ["In", "4j", 0.5, 0, 0.3208]], "relaxed_in": "r²SCAN", "starting_structure": "a calculated one from the Alexandria database"}, "ground_state": {"method": "r²SCAN", "program": "dft", "energy_above_hull_meV_per_atom": 32, "magnetic_order": "none"}, "notes_on_the_results": {"notes": ["The free electrons' plasma energy is 5.50 eV (5.8 along a, 5.3 along b and 5.4 along c). The mean ε₁ first rises through zero at 0.98 eV, but with an ε₂ of 35 that is too damped to count as a plasmon. The lowest zero that is sharp, or has little loss, is the plasmon at 11.29 eV.", "Up to 8 eV, the mean ε₂ of the transitions between bands has a local peak of 72 at 1.4 eV. It is already over 1 at 0.3 eV, the lowest energy that is looked at, so no onset is given. A clear window, in which it stays under 1 just above the plasmon, is looked for only where the plasmon lies under 5 eV.", "At 633 nm, depending on the polarisation, it reflects 82% along a, 79% along b and 78% along c, a contrast of 4 points.", "The absorption of a small sphere of it in water has no strong, clear peak between 0.5 and 5 eV, but rises to 141 μm² per μm³ by 5 eV. The sphere's plasmon needs ε₁ near −3.5 and a small ε₂.", "From 1.28 eV to 1.39 eV, ε₁ is negative for one polarisation and positive for another. But to count as hyperbolic it has to be larger in size than ε₂ in both, and no such range is 0.05 eV wide. Within that stretch it comes nearest at 1.33 eV, where ε is −10 + 77i along a, 9.2 + 71i along b and 0.53 + 73i along c."]}, "run_times": {"this_property": ["r²SCAN single point with independent-particle optics (11 atoms, 243 k-points, 130 bands, k·p interpolation between the k-points): 2.0 min on 4 vCPUs (AMD EPYC)."]}}